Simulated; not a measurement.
{"formula": "Na2BaCd2Sn2", "space_group": "R-3m", "property": "plasma frequency and Fermi velocity", "method": {"name": "r²SCAN", "program": "The DFT code and BoltzTraP2 26.3.1", "known_error": "In our tests on 28 metals, its plasma frequencies missed the measured ones by 13% in the median and were mostly too high, most of all in the magnets Fe and FeSn, at 1.7 and 2.6 times the measured."}, "notes": ["BoltzTraP2 interpolated the bands from 826 irreducible k-points. The sums over the Fermi surface are at 300 K, without spin–orbit coupling. The plasma frequency is Drude's, unscreened. All electrons are taken to have one mean free path λ, which isn't calculated. Correlations that make electrons heavier are left out."], "values": {"plasma_frequency_eV": 1.64, "rms_fermi_velocity_1e5_m_per_s": 5.13, "resistivity_times_mean_free_path_1e-16_ohm_m2": 101, "lowest_plasma_frequency_eV": 1.26, "highest_plasma_frequency_eV": 1.8, "resistivity_times_mean_free_path_along_best_axis_1e-16_ohm_m2": 88.1, "resistivity_times_mean_free_path_along_worst_axis_1e-16_ohm_m2": 145}, "structure": {"cell": {"a": 4.963, "c": 29.575}, "sites": [["Na", "6c", 0, 0, 0.1387], ["Ba", "3a", 0, 0, 0], ["Cd", "6c", 0, 0, 0.4188], ["Sn", "6c", 0, 0, 0.2534]], "relaxed_in": "r²SCAN", "starting_structure": "a calculated one from the Alexandria database"}, "ground_state": {"method": "r²SCAN", "program": "dft", "energy_above_hull_meV_per_atom": 0, "magnetic_order": "none"}, "notes_on_the_results": {"notes": ["The plasma frequency is 1.80 eV in the ab plane and 1.26 along c, with a root mean square of 1.64. On their own k-mesh, these sums have 0.12 states per eV and atom at the Fermi level.", "The resistivity times λ is 88.1 × 10⁻¹⁶ Ω m² in the ab plane and 145 along c, with a harmonic mean of 101."]}, "run_times": {"this_property": ["r²SCAN single point with band energies (7 atoms, 256 k-points, bands at 49 k-points): 21 s on 4 vCPUs (Intel Xeon).", "r²SCAN single point with band energies, 6 runs (7 atoms, 256 k-points): from 9 s (bands at 132 k-points) to 42 s (bands at 320 k-points) on 16 vCPUs, summing to 1.9 min.", "BoltzTraP2, band interpolation and Boltzmann transport, 4 runs (7 atoms, 5 bands): from 2 s (49 irreducible k-points) to 5 s (826 irreducible k-points) on 4 vCPUs (AMD EPYC), summing to 12 s.", "Together these used 32 vCPU-minutes."]}}